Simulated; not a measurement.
{"formula": "Ba3SrSb2O9", "space_group": "P-1", "property": "Seebeck coefficient against doping and temperature", "of": {"carriers": "holes"}, "method": {"name": "Boltzmann equation at a constant relaxation time, on r²SCAN's bands with spin–orbit coupling", "program": "The DFT code and BoltzTraP2 26.3.1", "known_error": "In our only tests with gaps over 1 eV in r²SCAN, on three oxides and TiCoSb, whose gaps reach 2.2 eV, it fell short of all 14 measured coefficients, typically by a third. Our checks add no k-points between the lines that a note describes, so a value can occasionally be off by several times what they show, above all where many bands cross near an edge, as in a supercell."}, "notes": ["Each mass is that of one parabolic band with as many holes and the same conductivity or Seebeck coefficient.", "The values without an axis are for grains of all orientations side by side. In so low a symmetry the axes are the conductivity's principal ones, which are found anew at each doping and temperature.", "While one sign of carrier conducts, the coefficient depends on how the relaxation time changes with energy, and not on its length. The second set of values has scattering in proportion to the density of states, which in doped crystals missed measurements by more, nearly always falling short, and sometimes had the wrong sign.", "Doping only moves the Fermi level in the static crystal's bands, which is crude at 10²¹ per cm³. Phonon drag and polarons are left out, and whether the crystal can be so doped or so heated isn't calculated.", "The remaining notes are on the crystal's structure and ground state.", "The gap in r²SCAN is typically 20 to 30% too narrow, by our tests."], "caution": "Some of these results are doubtful; see the notes after them.", "values": {"net_doping_per_cm3": [1e+18, 1e+19, 1e+20, 1e+21], "seebeck_coefficient_microvolt_per_K": {"300 K": [730, 532, 335, 142], "600 K": [792, 593, 395, 198], "900 K": [838, 639, 441, 245]}, "seebeck_coefficient_with_scattering_by_density_of_states_microvolt_per_K": {"300 K": [667, 468, 272, 91], "600 K": [767, 568, 371, 181], "900 K": [818, 620, 422, 228]}, "seebeck_coefficient_by_axis_microvolt_per_K": {"best conducting": {"300 K": [722, 524, 326, 133], "600 K": [780, 581, 383, 184], "900 K": [821, 622, 424, 227]}, "second": {"300 K": [744, 545, 347, 151], "600 K": [800, 601, 403, 205], "900 K": [843, 644, 446, 250]}, "third": {"300 K": [null, null, null, null], "600 K": [null, null, null, null], "900 K": [null, null, null, null]}}, "conductivity_over_relaxation_time_1e18_per_ohm_m_s": {"300 K": [0.0029, 0.029, 0.28, 2.3], "600 K": [0.0015, 0.015, 0.15, 1.3], "900 K": [0.0011, 0.011, 0.11, 1.0]}, "conductivity_over_relaxation_time_by_axis_1e18_per_ohm_m_s": {"best conducting": {"300 K": [0.0052, 0.052, 0.5, 3.9], "600 K": [0.0025, 0.025, 0.25, 2.2], "900 K": [0.0017, 0.017, 0.17, 1.5]}, "second": {"300 K": [0.0025, 0.025, 0.24, 2.1], "600 K": [0.0014, 0.014, 0.14, 1.3], "900 K": [0.0011, 0.011, 0.1, 0.98]}, "third": {"300 K": [null, null, null, null], "600 K": [null, null, null, null], "900 K": [null, null, null, null]}}, "fermi_level_below_the_valence_band_top_eV": {"300 K": [-0.17, -0.11, -0.05, 0.02], "600 K": [-0.39, -0.28, -0.16, -0.03], "900 K": [-0.63, -0.45, -0.28, -0.09]}, "conductivity_mass_in_electron_masses": {"300 K": [9.7, 9.7, 9.9, 12], "600 K": [18, 18, 19, 21], "900 K": [25, 25, 25, 27]}, "seebeck_mass_in_electron_masses": {"300 K": [6.3, 6.3, 6.2, 5.6], "600 K": [5.0, 5.0, 5.0, 4.7], "900 K": [4.8, 4.8, 4.8, 4.7]}, "highest_power_factor_over_relaxation_time_1e10_W_per_m_K2_s": {"300 K": 5.1, "600 K": 5.3, "900 K": 6.2}, "doping_at_that_power_factor_per_cm3": {"300 K": 5e+20, "600 K": 1e+21, "900 K": 1e+21}, "seebeck_coefficient_at_that_power_factor_microvolt_per_K": {"300 K": 193, "600 K": 198, "900 K": 245}, "gap_of_these_bands_eV": 4.14}, "structure": {"cell": {"a": 6.114, "b": 6.118, "c": 15.173, "alpha": 90.17, "beta": 91.99, "gamma": 119.79}, "sites": [["Ba", "2i", 0.0115, 1.005, 0.2498], ["Ba", "2i", 0.3087, 0.6465, 0.9067], ["Ba", "2i", 0.3567, 0.6781, 0.5976], ["Sr", "1a", 0, 0, 0], ["Sr", "1b", 0, 0, 0.5], ["Sb", "2i", 0.3087, 0.6493, 0.344], ["Sb", "2i", 0.3591, 0.6874, 0.1562], ["O", "2i", 0.0542, 0.5641, 0.2346], ["O", "2i", 0.0815, 0.327, 0.3939], ["O", "2i", 0.1761, 0.8421, 0.3981], ["O", "2i", 0.1774, 0.3999, 0.0767], ["O", "2i", 0.2756, 0.908, 0.0906], ["O", "2i", 0.3131, 0.1996, 0.891], ["O", "2i", 0.4151, 0.2602, 0.5713], ["O", "2i", 0.4378, 0.486, 0.2544], ["O", "2i", 0.5151, 0.9468, 0.2612]], "relaxed_in": "r²SCAN", "starting_structure": "a measured one from the Crystallography Open Database"}, "ground_state": {"method": "r²SCAN", "program": "dft", "energy_above_hull_meV_per_atom": 0, "magnetic_order": "none"}, "notes_on_the_results": {"notes": ["The holes are so heavy that they may hop rather than move in bands, which the calculation assumes.", "The bands have a gap of 4.14 eV, against a gap of 4.14 eV without spin–orbit coupling.", "The sums count the calculated bands' states within 1.2 eV of the band edges, with BoltzTraP2's limit on the Fermi function's argument (fd._FD_XMAX) set to 60. For the second set, our script finds the mean squared velocity at each energy in bins of 0.005 meV, on up to eight randomly shifted k-meshes.", "BoltzTraP2 interpolated the bands from 772 k-points that symmetry leaves distinct, and misses further points near the edges by about 1 meV. The crystal's lattice planes lie up to 15.2 Å apart, so each k-point near a band edge was put on a line of 16 across the zone, at right angles to those planes. As a check, the sums were repeated with lines of half as many, and with a Fourier series that is smoother from one line to the next, each time with other random shifts. That changes the given tables of Seebeck coefficients and conductivities by 4% or less, with a coefficient's size taken as at least 86 μV/K and at most 500. Any that it changes by over 5%, or doesn't give, is null, as is an axis's coefficient wherever its conductivity is. So is any mass or power factor that rests on one, or itself changes by over 10%, or whose best doping isn't settled.", "The highest power factor is sought among the dopings of 10¹⁷ to 10²¹ per cm³ that give the coefficient the carriers' own sign, and leave the Fermi level within 0.5 eV of the gap. At 600 and 900 K it is still rising at one of those limits."]}, "run_times": {"this_property": ["r²SCAN+SOC single point with band energies, 3 runs (30 atoms, 24 k-points): from 64 s (bands at 50 k-points) to 93 s (bands at 85 k-points) on 16 vCPUs (AMD EPYC), summing to 3.8 min.", "r²SCAN+SOC single point with band energies, 4 runs (30 atoms, 24 k-points): from 2.2 min to 12 min (both of those: bands at 158 k-points) on 16 vCPUs (Intel Xeon), summing to 29 min.", "BoltzTraP2, band interpolation and Boltzmann transport, 3 runs (30 atoms, 30 bands): from 33 s (388 irreducible k-points) to 95 s (772 irreducible k-points) on 4 vCPUs (AMD EPYC), summing to 3.6 min.", "Together these used 9.0 vCPU-hours."]}}